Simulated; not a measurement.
{"series": "N on the Si site of Si₀.₇₅Ge₀.₂₅ in a stack of Si₀.₇₅Ge₀.₂₅ on Si(001), by its depth at interface 1, the (001) interface of Si₀.₇₅Ge₀.₂₅ under Si", "what_changes": "its depth, and with it the local bonds and strain, and the potential of any built-in field, which in a glass is an accident of this small cell", "about": "These values are gathered from the members' own records, and the series may have further members that aren't given here. A pair of members is compared in the methods that have both. The methods disagree on it if two put it in opposite orders, each by more than any stated margin, and it's otherwise too close to tell if one is within that margin. Signs are counted likewise. A percentage is null where the mean size is within the margin. Agreement between methods doesn't show that they're right.", "quantities": [{"quantity": "the level +1/0, in eV over the valence edge of Si₀.₇₅Ge₀.₂₅", "methods_and_checks": ["Plane-wave PAW DFT, with waves that fade out about a cutoff of 510 eV and end at 561, the one k-point (¼, ¼, ¼) and 0.01 eV of Gaussian smearing. The meta-GGA r²SCAN and the screened hybrid HSE06 each relaxed all the atoms, at a fixed lattice. Each cell is a periodic stack of 200 to 350 atoms or so, and a charge's images are corrected for in a model of layered dielectrics. Each charge has the lowest form that a search found near that site with the charge kept at the defect. Where a level lies outside the stack's gap, one of its charges is only metastable, and may lie several eV over a form that gives its carrier to the bands. A layer's band edges are calculated apart, in the same functional on a k-mesh, and lined up by the potential at its inner atoms. They are the bulk material's, and lack a thin layer's confinement, though a monolayer's are those of the lone sheet. A crystal's have r²SCAN's shift from spin–orbit coupling, which nothing else has, and a glass's lie in the tails of its bands. Against 10 measured levels of dangling bonds at Si and SiC under SiO₂, HSE06 was 0.58 eV off on average (28% of the gap). That failed our check, as it did no better between like cases than predicting no change. On Si its +1/0 levels were on average 0.31 eV too low (28%), and its 0/−1 levels 0.13 eV too high (12%). On SiC those of a C adatom over a second-layer C, which may not be the measured centre, were 2.01 eV too high (62%). Against 46 measured levels of main-group defects in bulk crystals, placed in the middle of such stacks' channels, HSE06 gave a value for 43, and was 0.13 eV off on average (7% of the gap). That missed our marks, but beat predicting no change between like cases. Against 24 measured levels of transition metals placed likewise, HSE06 was 0.18 eV off on average (13% of the gap). That passed our check. Against 7 measured valence offsets of heterojunctions, HSE06 was 0.12 eV off on average (23% of their size). That missed our marks, but beat predicting no change between like cases. HSE06's isotropic hyperfine couplings were a median of 22% from 9 measured ones. That missed our marks, but beat predicting no change between like cases."], "members": [{"member": "7.9 Å into the Si₀.₇₅Ge₀.₂₅ from interface 1, the (001) interface of Si₀.₇₅Ge₀.₂₅ under Si (at Si66, which was bonded to three Si and one Ge)", "HSE06": 0.16, "HISS": 0.19, "TASK": -0.17, "r²SCAN": -0.11}, {"member": "3.1 Å into the Si₀.₇₅Ge₀.₂₅ from interface 1, the (001) interface of Si₀.₇₅Ge₀.₂₅ under Si (at Si97, which was bonded to four Si)", "HSE06": 0.1, "HISS": 0.12, "TASK": -0.17, "r²SCAN": -0.16}, {"member": "2.4 Å into the Si₀.₇₅Ge₀.₂₅ from interface 1, the (001) interface of Si₀.₇₅Ge₀.₂₅ under Si (at Si102, which was bonded to four Si)", "HSE06": 0.16, "HISS": 0.18, "TASK": -0.11, "r²SCAN": -0.1}, {"member": "0.3 Å into the Si₀.₇₅Ge₀.₂₅ from interface 1, the (001) interface of Si₀.₇₅Ge₀.₂₅ under Si (at Si117, which was bonded to three Si and one Ge)", "HSE06": 0.04, "HISS": 0.12, "TASK": -0.19, "r²SCAN": -0.18}], "agreement": {"margin": 0.05, "HISS against HSE06": {"on_each_member's_sign": {"agree": 3, "disagree": 0, "too_close_to_tell": 1}, "on_each_pair's_order": {"agree": 4, "disagree": 0, "too_close_to_tell": 2}, "mean_difference": 0.0375, "mean_absolute_difference_as_percent_of_the_mean_size": 32.6, "mean_absolute_difference_in_changes_between_members_as_percent_of_their_mean_size": 45.2}, "TASK against HSE06": {"on_each_member's_sign": {"agree": 0, "disagree": 3, "too_close_to_tell": 1}, "on_each_pair's_order": {"agree": 2, "disagree": 0, "too_close_to_tell": 4}, "mean_difference": -0.275, "mean_absolute_difference_as_percent_of_the_mean_size": 239.1, "mean_absolute_difference_in_changes_between_members_as_percent_of_their_mean_size": 71.4}, "r²SCAN against HSE06": {"on_each_member's_sign": {"agree": 0, "disagree": 3, "too_close_to_tell": 1}, "on_each_pair's_order": {"agree": 3, "disagree": 0, "too_close_to_tell": 3}, "mean_difference": -0.253, "mean_absolute_difference_as_percent_of_the_mean_size": 219.6, "mean_absolute_difference_in_changes_between_members_as_percent_of_their_mean_size": 35.7}}}, {"quantity": "the level 0/−1, in eV over the valence edge of Si₀.₇₅Ge₀.₂₅", "methods_and_checks": ["Plane-wave PAW DFT, with waves that fade out about a cutoff of 510 eV and end at 561, the one k-point (¼, ¼, ¼) and 0.01 eV of Gaussian smearing. The meta-GGA r²SCAN and the screened hybrid HSE06 each relaxed all the atoms, at a fixed lattice. Each cell is a periodic stack of 200 to 350 atoms or so, and a charge's images are corrected for in a model of layered dielectrics. Each charge has the lowest form that a search found near that site with the charge kept at the defect. Where a level lies outside the stack's gap, one of its charges is only metastable, and may lie several eV over a form that gives its carrier to the bands. A layer's band edges are calculated apart, in the same functional on a k-mesh, and lined up by the potential at its inner atoms. They are the bulk material's, and lack a thin layer's confinement, though a monolayer's are those of the lone sheet. A crystal's have r²SCAN's shift from spin–orbit coupling, which nothing else has, and a glass's lie in the tails of its bands. Against 10 measured levels of dangling bonds at Si and SiC under SiO₂, HSE06 was 0.58 eV off on average (28% of the gap). That failed our check, as it did no better between like cases than predicting no change. On Si its +1/0 levels were on average 0.31 eV too low (28%), and its 0/−1 levels 0.13 eV too high (12%). On SiC those of a C adatom over a second-layer C, which may not be the measured centre, were 2.01 eV too high (62%). Against 46 measured levels of main-group defects in bulk crystals, placed in the middle of such stacks' channels, HSE06 gave a value for 43, and was 0.13 eV off on average (7% of the gap). That missed our marks, but beat predicting no change between like cases. Against 24 measured levels of transition metals placed likewise, HSE06 was 0.18 eV off on average (13% of the gap). That passed our check. Against 7 measured valence offsets of heterojunctions, HSE06 was 0.12 eV off on average (23% of their size). That missed our marks, but beat predicting no change between like cases. HSE06's isotropic hyperfine couplings were a median of 22% from 9 measured ones. That missed our marks, but beat predicting no change between like cases."], "members": [{"member": "7.9 Å into the Si₀.₇₅Ge₀.₂₅ from interface 1, the (001) interface of Si₀.₇₅Ge₀.₂₅ under Si (at Si66, which was bonded to three Si and one Ge)", "HSE06": 0.58, "HISS": 0.84, "TASK": 0.48, "r²SCAN": 0.35}, {"member": "3.1 Å into the Si₀.₇₅Ge₀.₂₅ from interface 1, the (001) interface of Si₀.₇₅Ge₀.₂₅ under Si (at Si97, which was bonded to four Si)", "HSE06": 0.59, "HISS": 0.89, "TASK": 0.51, "r²SCAN": 0.38}, {"member": "2.4 Å into the Si₀.₇₅Ge₀.₂₅ from interface 1, the (001) interface of Si₀.₇₅Ge₀.₂₅ under Si (at Si102, which was bonded to four Si)", "HSE06": 0.6, "HISS": 0.89, "TASK": 0.51, "r²SCAN": 0.38}, {"member": "0.3 Å into the Si₀.₇₅Ge₀.₂₅ from interface 1, the (001) interface of Si₀.₇₅Ge₀.₂₅ under Si (at Si117, which was bonded to three Si and one Ge)", "HSE06": 0.58, "HISS": 0.84, "TASK": 0.47, "r²SCAN": 0.34}], "agreement": {"margin": 0.05, "HISS against HSE06": {"on_each_member's_sign": {"agree": 4, "disagree": 0}, "on_each_pair's_order": {"agree": 0, "disagree": 0, "too_close_to_tell": 6}, "mean_difference": 0.278, "mean_absolute_difference_as_percent_of_the_mean_size": 47.2, "mean_absolute_difference_in_changes_between_members_as_percent_of_their_mean_size": null}, "TASK against HSE06": {"on_each_member's_sign": {"agree": 4, "disagree": 0}, "on_each_pair's_order": {"agree": 0, "disagree": 0, "too_close_to_tell": 6}, "mean_difference": -0.095, "mean_absolute_difference_as_percent_of_the_mean_size": 16.2, "mean_absolute_difference_in_changes_between_members_as_percent_of_their_mean_size": null}, "r²SCAN against HSE06": {"on_each_member's_sign": {"agree": 4, "disagree": 0}, "on_each_pair's_order": {"agree": 0, "disagree": 0, "too_close_to_tell": 6}, "mean_difference": -0.225, "mean_absolute_difference_as_percent_of_the_mean_size": 38.3, "mean_absolute_difference_in_changes_between_members_as_percent_of_their_mean_size": null}}}, {"quantity": "the formation energy of charge +1, in eV, with atoms exchanged with their elements and the Fermi level at the valence edge of Si₀.₇₅Ge₀.₂₅", "methods_and_checks": ["Plane-wave PAW DFT, with waves that fade out about a cutoff of 510 eV and end at 561, the one k-point (¼, ¼, ¼) and 0.01 eV of Gaussian smearing. The meta-GGA r²SCAN and the screened hybrid HSE06 each relaxed all the atoms, at a fixed lattice. Each cell is a periodic stack of 200 to 350 atoms or so, and a charge's images are corrected for in a model of layered dielectrics. Each charge has the lowest form that a search found near that site with the charge kept at the defect. Where a level lies outside the stack's gap, one of its charges is only metastable, and may lie several eV over a form that gives its carrier to the bands. A layer's band edges are calculated apart, in the same functional on a k-mesh, and lined up by the potential at its inner atoms. They are the bulk material's, and lack a thin layer's confinement, though a monolayer's are those of the lone sheet. A crystal's have r²SCAN's shift from spin–orbit coupling, which nothing else has, and a glass's lie in the tails of its bands. Against 10 measured levels of dangling bonds at Si and SiC under SiO₂, HSE06 was 0.58 eV off on average (28% of the gap). That failed our check, as it did no better between like cases than predicting no change. On Si its +1/0 levels were on average 0.31 eV too low (28%), and its 0/−1 levels 0.13 eV too high (12%). On SiC those of a C adatom over a second-layer C, which may not be the measured centre, were 2.01 eV too high (62%). Against 46 measured levels of main-group defects in bulk crystals, placed in the middle of such stacks' channels, HSE06 gave a value for 43, and was 0.13 eV off on average (7% of the gap). That missed our marks, but beat predicting no change between like cases. Against 24 measured levels of transition metals placed likewise, HSE06 was 0.18 eV off on average (13% of the gap). That passed our check. Against 7 measured valence offsets of heterojunctions, HSE06 was 0.12 eV off on average (23% of their size). That missed our marks, but beat predicting no change between like cases. HSE06's isotropic hyperfine couplings were a median of 22% from 9 measured ones. That missed our marks, but beat predicting no change between like cases."], "members": [{"member": "7.9 Å into the Si₀.₇₅Ge₀.₂₅ from interface 1, the (001) interface of Si₀.₇₅Ge₀.₂₅ under Si (at Si66, which was bonded to three Si and one Ge)", "HSE06": 1.48, "HISS": 1.61, "r²SCAN": 1.47}, {"member": "3.1 Å into the Si₀.₇₅Ge₀.₂₅ from interface 1, the (001) interface of Si₀.₇₅Ge₀.₂₅ under Si (at Si97, which was bonded to four Si)", "HSE06": 1.47, "HISS": 1.59, "r²SCAN": 1.46}, {"member": "2.4 Å into the Si₀.₇₅Ge₀.₂₅ from interface 1, the (001) interface of Si₀.₇₅Ge₀.₂₅ under Si (at Si102, which was bonded to four Si)", "HSE06": 1.54, "HISS": 1.66, "r²SCAN": 1.53}, {"member": "0.3 Å into the Si₀.₇₅Ge₀.₂₅ from interface 1, the (001) interface of Si₀.₇₅Ge₀.₂₅ under Si (at Si117, which was bonded to three Si and one Ge)", "HSE06": 1.47, "HISS": 1.55, "r²SCAN": 1.42}], "agreement": {"margin": 0.05, "all methods": {"on_each_member's_sign": {"agree": 4, "disagree": 0}, "on_each_pair's_order": {"agree": 2, "disagree": 0, "too_close_to_tell": 4}}, "HISS against HSE06": {"on_each_member's_sign": {"agree": 4, "disagree": 0}, "on_each_pair's_order": {"agree": 2, "disagree": 0, "too_close_to_tell": 4}, "mean_difference": 0.113, "mean_absolute_difference_as_percent_of_the_mean_size": 7.6, "mean_absolute_difference_in_changes_between_members_as_percent_of_their_mean_size": null}, "r²SCAN against HSE06": {"on_each_member's_sign": {"agree": 4, "disagree": 0}, "on_each_pair's_order": {"agree": 3, "disagree": 0, "too_close_to_tell": 3}, "mean_difference": -0.02, "mean_absolute_difference_as_percent_of_the_mean_size": 1.3, "mean_absolute_difference_in_changes_between_members_as_percent_of_their_mean_size": null}}}, {"quantity": "the formation energy of charge 0, in eV, with atoms exchanged with their elements", "methods_and_checks": ["Plane-wave PAW DFT, with waves that fade out about a cutoff of 510 eV and end at 561, the one k-point (¼, ¼, ¼) and 0.01 eV of Gaussian smearing. The meta-GGA r²SCAN and the screened hybrid HSE06 each relaxed all the atoms, at a fixed lattice. Each cell is a periodic stack of 200 to 350 atoms or so, and a charge's images are corrected for in a model of layered dielectrics. Each charge has the lowest form that a search found near that site with the charge kept at the defect. Where a level lies outside the stack's gap, one of its charges is only metastable, and may lie several eV over a form that gives its carrier to the bands. A layer's band edges are calculated apart, in the same functional on a k-mesh, and lined up by the potential at its inner atoms. They are the bulk material's, and lack a thin layer's confinement, though a monolayer's are those of the lone sheet. A crystal's have r²SCAN's shift from spin–orbit coupling, which nothing else has, and a glass's lie in the tails of its bands. Against 10 measured levels of dangling bonds at Si and SiC under SiO₂, HSE06 was 0.58 eV off on average (28% of the gap). That failed our check, as it did no better between like cases than predicting no change. On Si its +1/0 levels were on average 0.31 eV too low (28%), and its 0/−1 levels 0.13 eV too high (12%). On SiC those of a C adatom over a second-layer C, which may not be the measured centre, were 2.01 eV too high (62%). Against 46 measured levels of main-group defects in bulk crystals, placed in the middle of such stacks' channels, HSE06 gave a value for 43, and was 0.13 eV off on average (7% of the gap). That missed our marks, but beat predicting no change between like cases. Against 24 measured levels of transition metals placed likewise, HSE06 was 0.18 eV off on average (13% of the gap). That passed our check. Against 7 measured valence offsets of heterojunctions, HSE06 was 0.12 eV off on average (23% of their size). That missed our marks, but beat predicting no change between like cases. HSE06's isotropic hyperfine couplings were a median of 22% from 9 measured ones. That missed our marks, but beat predicting no change between like cases."], "members": [{"member": "7.9 Å into the Si₀.₇₅Ge₀.₂₅ from interface 1, the (001) interface of Si₀.₇₅Ge₀.₂₅ under Si (at Si66, which was bonded to three Si and one Ge)", "HSE06": 1.63, "HISS": 1.8, "r²SCAN": 1.36}, {"member": "3.1 Å into the Si₀.₇₅Ge₀.₂₅ from interface 1, the (001) interface of Si₀.₇₅Ge₀.₂₅ under Si (at Si97, which was bonded to four Si)", "HSE06": 1.57, "HISS": 1.71, "r²SCAN": 1.3}, {"member": "2.4 Å into the Si₀.₇₅Ge₀.₂₅ from interface 1, the (001) interface of Si₀.₇₅Ge₀.₂₅ under Si (at Si102, which was bonded to four Si)", "HSE06": 1.7, "HISS": 1.84, "r²SCAN": 1.43}, {"member": "0.3 Å into the Si₀.₇₅Ge₀.₂₅ from interface 1, the (001) interface of Si₀.₇₅Ge₀.₂₅ under Si (at Si117, which was bonded to three Si and one Ge)", "HSE06": 1.51, "HISS": 1.67, "r²SCAN": 1.25}], "agreement": {"margin": 0.05, "all methods": {"on_each_member's_sign": {"agree": 4, "disagree": 0}, "on_each_pair's_order": {"agree": 4, "disagree": 0, "too_close_to_tell": 2}}, "HISS against HSE06": {"on_each_member's_sign": {"agree": 4, "disagree": 0}, "on_each_pair's_order": {"agree": 4, "disagree": 0, "too_close_to_tell": 2}, "mean_difference": 0.153, "mean_absolute_difference_as_percent_of_the_mean_size": 9.5, "mean_absolute_difference_in_changes_between_members_as_percent_of_their_mean_size": 17.5}, "r²SCAN against HSE06": {"on_each_member's_sign": {"agree": 4, "disagree": 0}, "on_each_pair's_order": {"agree": 5, "disagree": 0, "too_close_to_tell": 1}, "mean_difference": -0.267, "mean_absolute_difference_as_percent_of_the_mean_size": 16.7, "mean_absolute_difference_in_changes_between_members_as_percent_of_their_mean_size": 4.8}}}, {"quantity": "the formation energy of charge −1, in eV, with atoms exchanged with their elements and the Fermi level at the valence edge of Si₀.₇₅Ge₀.₂₅", "methods_and_checks": ["Plane-wave PAW DFT, with waves that fade out about a cutoff of 510 eV and end at 561, the one k-point (¼, ¼, ¼) and 0.01 eV of Gaussian smearing. The meta-GGA r²SCAN and the screened hybrid HSE06 each relaxed all the atoms, at a fixed lattice. Each cell is a periodic stack of 200 to 350 atoms or so, and a charge's images are corrected for in a model of layered dielectrics. Each charge has the lowest form that a search found near that site with the charge kept at the defect. Where a level lies outside the stack's gap, one of its charges is only metastable, and may lie several eV over a form that gives its carrier to the bands. A layer's band edges are calculated apart, in the same functional on a k-mesh, and lined up by the potential at its inner atoms. They are the bulk material's, and lack a thin layer's confinement, though a monolayer's are those of the lone sheet. A crystal's have r²SCAN's shift from spin–orbit coupling, which nothing else has, and a glass's lie in the tails of its bands. Against 10 measured levels of dangling bonds at Si and SiC under SiO₂, HSE06 was 0.58 eV off on average (28% of the gap). That failed our check, as it did no better between like cases than predicting no change. On Si its +1/0 levels were on average 0.31 eV too low (28%), and its 0/−1 levels 0.13 eV too high (12%). On SiC those of a C adatom over a second-layer C, which may not be the measured centre, were 2.01 eV too high (62%). Against 46 measured levels of main-group defects in bulk crystals, placed in the middle of such stacks' channels, HSE06 gave a value for 43, and was 0.13 eV off on average (7% of the gap). That missed our marks, but beat predicting no change between like cases. Against 24 measured levels of transition metals placed likewise, HSE06 was 0.18 eV off on average (13% of the gap). That passed our check. Against 7 measured valence offsets of heterojunctions, HSE06 was 0.12 eV off on average (23% of their size). That missed our marks, but beat predicting no change between like cases. HSE06's isotropic hyperfine couplings were a median of 22% from 9 measured ones. That missed our marks, but beat predicting no change between like cases."], "members": [{"member": "7.9 Å into the Si₀.₇₅Ge₀.₂₅ from interface 1, the (001) interface of Si₀.₇₅Ge₀.₂₅ under Si (at Si66, which was bonded to three Si and one Ge)", "HSE06": 2.21, "HISS": 2.64, "r²SCAN": 1.71}, {"member": "3.1 Å into the Si₀.₇₅Ge₀.₂₅ from interface 1, the (001) interface of Si₀.₇₅Ge₀.₂₅ under Si (at Si97, which was bonded to four Si)", "HSE06": 2.16, "HISS": 2.6, "r²SCAN": 1.68}, {"member": "2.4 Å into the Si₀.₇₅Ge₀.₂₅ from interface 1, the (001) interface of Si₀.₇₅Ge₀.₂₅ under Si (at Si102, which was bonded to four Si)", "HSE06": 2.3, "HISS": 2.73, "r²SCAN": 1.81}, {"member": "0.3 Å into the Si₀.₇₅Ge₀.₂₅ from interface 1, the (001) interface of Si₀.₇₅Ge₀.₂₅ under Si (at Si117, which was bonded to three Si and one Ge)", "HSE06": 2.09, "HISS": 2.51, "r²SCAN": 1.59}], "agreement": {"margin": 0.05, "all methods": {"on_each_member's_sign": {"agree": 4, "disagree": 0}, "on_each_pair's_order": {"agree": 5, "disagree": 0, "too_close_to_tell": 1}}, "HISS against HSE06": {"on_each_member's_sign": {"agree": 4, "disagree": 0}, "on_each_pair's_order": {"agree": 5, "disagree": 0, "too_close_to_tell": 1}, "mean_difference": 0.43, "mean_absolute_difference_as_percent_of_the_mean_size": 19.6, "mean_absolute_difference_in_changes_between_members_as_percent_of_their_mean_size": 8.8}, "r²SCAN against HSE06": {"on_each_member's_sign": {"agree": 4, "disagree": 0}, "on_each_pair's_order": {"agree": 5, "disagree": 0, "too_close_to_tell": 1}, "mean_difference": -0.492, "mean_absolute_difference_as_percent_of_the_mean_size": 22.5, "mean_absolute_difference_in_changes_between_members_as_percent_of_their_mean_size": 10.3}}}]}